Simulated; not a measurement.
{"formula": "Cu0.75Ag0.25CrSe2", "space_group": "R3m", "property": "random alloy", "of": {"alloy": "Cu1-xAgxCrSe2", "x": 0.25}, "method": {"name": "r²SCAN on a special quasirandom cell of 64 atoms, at 0 K and without the entropy of mixing; the gap is HSE06's without spin–orbit coupling, from that cell's highest filled level to its lowest empty one", "program": "The DFT code, and icet 4.0 for the arrangement", "known_error": "In our tests on 44 magnetic insulators of 3d metals, HSE06 missed the measured gap, mostly an edge of absorption, by 0.7 eV on average, and was usually too wide."}, "notes": ["The gap is that of one small arrangement, whose outermost levels may lie on a few atoms, so it can differ in a larger cell.", "Without a U, r²SCAN's gap in a compound with moments on an open d shell can be several times too narrow, or missing.", "HSE06 can hold up the moments of an open d shell, and open a false gap in a compound that is really a metal, or make a real gap far too wide.", "r²SCAN can choose the wrong magnetic order for an end member, or give one to a crystal that really has none.", "The cell holds only 4 Ag atoms, so it is a rough stand-in for a random alloy.", "The distances are means over each shared site's 5 nearest atoms."], "values": {"band_gap_eV": 0.98, "mixing_energy_meV_per_atom": 14.5, "interaction_parameter_eV_per_shared_site": 0.31, "formation_energy_eV_per_atom": -0.569, "net_spin_moment_μB_per_atom": 0.0, "mean_sizes_of_spin_moments_in_atomic_spheres_μB": {"Cr": 2.94, "Se": 0.08}, "density_g_per_cm3": 6.01, "volume_Å3_per_atom": 19.65, "volume_above_vegards_law_percent": 0.2, "mean_nearest_neighbour_distances_Å": {"Cu–Cr": 2.8, "Cu–Se": 2.46, "Ag–Cr": 2.95, "Ag–Se": 2.62}}, "structure": {"cell": {"a": 3.733, "c": 19.538}, "sites": [[{"Cu": 0.75, "Ag": 0.25}, "3a", 0, 0, 0], ["Cr", "3a", 0, 0, 0.1452], ["Se", "3a", 0, 0, 0.4022], ["Se", "3a", 0, 0, 0.8786]], "relaxed_in": "r²SCAN", "starting_structure": "one between the relaxed CuCrSe2 and AgCrSe2, both begun in the structure of CuCrSe2, which is a measured one from the Crystallography Open Database"}, "ground_state": {"method": "r²SCAN", "program": "dft", "energy_above_hull_meV_per_atom": 52}, "notes_on_the_results": {"notes": ["Among measured and predicted phases the hull is of CuCr2Se4 (Fd-3m), Ag and Cu, and lies 37 meV per atom below the end members in this structure, from which the mixing energy is taken.", "The cell's spins were started in the antiferromagnetic order that was found for CuCrSe2. No other start was tried, so a lower state may exist, and a real alloy's spins may be disordered. The mixing energy is taken from each end member's own lowest state, which for AgCrSe2 is antiferromagnetic.", "The structure is the supercell's average, in CuCrSe2's symmetry, and the atoms lie up to 0.20 Å from its sites. A learned potential took the relaxation's first steps, and DFT finished it.", "The formation energy is relative to fcc Ag, fcc Cu, antiferromagnetic bcc Cr and trigonal Se."]}, "run_times": {"this_property": ["r²SCAN single point, 7 runs: from 5 s (4 atoms, 578 k-points, light settings) to 15 s (4 atoms, 1,600 k-points, spin-polarised, light settings) on 4 vCPUs (AMD EPYC), summing to 63 s.", "r²SCAN single point, 7 runs (spin-polarised): from 10 s (16 atoms, 196 k-points, light settings) to 52 s (16 atoms, 400 k-points, light settings) on 16 vCPUs (AMD EPYC), summing to 3.0 min.", "r²SCAN relaxation, 2 runs (4 atoms, spin-polarised): 12 s (256 k-points, 5 steps) and 12 s (500 k-points, 2 steps) on 4 vCPUs (AMD EPYC).", "r²SCAN relaxation, 2 runs (4 atoms, spin-polarised, 3 steps): 22 s (2,916 k-points) and 24 s (3,136 k-points) on 16 vCPUs (AMD EPYC).", "r²SCAN single point with band energies, 2 runs (8 atoms, 1,568 k-points, spin-polarised): 15 s (bands at 89 k-points) and 22 s (bands at 30 k-points) on 16 vCPUs (AMD EPYC).", "The learned potential PET-OMat, first guess at the structure, which DFT may not use (4 atoms): 7 s on 4 vCPUs (Intel Xeon).", "r²SCAN single point, 16 runs: from 7 s (4 atoms, 256 k-points, light settings) to 26 s (16 atoms, 64 k-points, spin-polarised, light settings) on 4 vCPUs (AMD EPYC), summing to 4.0 min.", "r²SCAN single point, 5 runs (spin-polarised): from 11 s (8 atoms, 250 k-points, light settings) to 4.2 min (64 atoms, 45 k-points) on 16 vCPUs (AMD EPYC), summing to 5.1 min.", "r²SCAN relaxation, 3 runs (4 atoms, spin-polarised): from 9 s (108 k-points, 2 steps) to 18 s (256 k-points, 5 steps) on 4 vCPUs (AMD EPYC), summing to 40 s.", "r²SCAN relaxation, 3 runs (spin-polarised): from 8 s (8 atoms, 128 k-points, 2 steps) to 3.9 min (64 atoms, 18 k-points, 5 steps) on 16 vCPUs (AMD EPYC), summing to 4.2 min.", "r²SCAN single point with band energies, 3 runs (spin-polarised): from 16 s (8 atoms, 256 k-points, bands at 89 k-points) to 12 min (64 atoms, 45 k-points, bands at 80 k-points) on 16 vCPUs (AMD EPYC), summing to 20 min.", "r²SCAN single point with band energies (8 atoms, 256 k-points, bands at 25 k-points, spin-polarised): 19 s on 4 vCPUs (AMD EPYC).", "The learned potential PET-OMat, relaxations of the shaken end members, with the choice of their supercell (64 atoms): 18 s on 4 vCPUs (Intel Xeon).", "icet and the learned potential PET-OMat, search for a special quasirandom structure, and its relaxation to start DFT from (64 atoms): 23 s on 4 vCPUs (Intel Xeon).", "HSE06 single point with band energies, 2 runs (64 atoms, 4 k-points, bands at 2 k-points, spin-polarised): 5.6 to 6.9 min each on 32 vCPUs (AMD EPYC).", "PBEsol+U single point, 6 runs (64 atoms, 4 k-points, spin-polarised): 27 to 45 s each on 16 vCPUs (AMD EPYC), summing to 3.8 min.", "PBEsol+U search for the lowest filling of the orbitals (64 atoms, 4 k-points, spin-polarised, light settings): 93 s on 16 vCPUs (AMD EPYC).", "Together these used 18 vCPU-hours.", "Its runs, timed or not, include those on its pure end members."]}}